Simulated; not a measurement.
{"formula": "CrO2Cl2", "space_group": "P2_1", "property": "refractive index and optical absorption", "method": {"name": "r²SCAN+rVV10 by independent particles, moved to HSE06's gap, without excitons, local fields, phonons or spin–orbit coupling", "program": "dft", "known_error": "In our tests on three crystals of molecules or rare-gas atoms the refractive index was 6 to 9% too high, partly because their relaxed cells are denser than the measured ones."}, "notes": ["The onsets rest on HSE06's gap, which is too narrow in such crystals, and leave out excitons, which lower a real edge and so take back much of that error, or reverse it. In our two tests, that gap lay 0.3 and 0.4 eV above the measured edge of absorption.", "The remaining notes are on the crystal's structure and ground state.", "In a crystal of molecules, the gap in r²SCAN+rVV10 was typically 35 to 45% narrower than by G₀W₀ in our tests."], "values": {"refractive_index_at_long_wavelengths": 2.05, "electronic_permittivity": 4.21, "refractive_index_at_589_nm": 2.17, "refractive_index_at_589_nm_by_polarisation": {"along b": 2.14, "at 29° from a": 2.15, "at 12° from c": 2.21}, "birefringence_at_long_wavelengths": 0.022, "birefringence_at_589_nm": 0.069, "abbe_number": 11, "onset_of_direct_absorption_at_1_per_μm_eV": 3.5, "onset_above_band_gap_eV": 0.04, "onset_of_direct_absorption_at_10_per_μm_eV": 3.52, "direct_absorption_at_589_nm_per_μm": 0, "efficiency_of_an_ideal_solar_cell_0.5_μm_thick_by_direct_absorption_percent": 1.3}, "structure": {"cell": {"a": 6.306, "b": 4.817, "c": 7.039, "beta": 106.79}, "sites": [["Cr", "2a", 0.1559, 0, 0.2714], ["Cl", "2a", 0.2885, 0.1279, 0.5687], ["Cl", "2a", 0.3569, 0.133, 0.097], ["O", "2a", 0.0824, 0.6194, 0.8135], ["O", "2a", 0.144, 0.6766, 0.2647]], "relaxed_in": "r²SCAN+rVV10", "starting_structure": "a calculated one from the Materials Project"}, "ground_state": {"method": "r²SCAN+rVV10", "program": "dft", "energy_above_hull_meV_per_atom": 94, "magnetic_order": "none"}, "notes_on_the_results": {"notes": ["Every transition is moved up by 0.94 eV, which makes the least direct gap 3.50 eV, as in HSE06. The band gap in HSE06 is 3.46 eV, and without phonons nothing is absorbed between the two.", "The transition across r²SCAN+rVV10's least direct gap, at Γ, is weak: its Kane energy 2|p|²/m is 0.40 eV, as a mean over polarisations. No transition at that point up to 3.0 eV higher has a mean Kane energy of 1 eV. But absorption is strong just above that gap, so the transition across the least direct gap doesn't describe the edge.", "The polarisations' onsets lie close together: their spread, from where one reaches 1 per μm to where all do, is 0.01 eV.", "Up to 11 eV, the mean ε₂, smoothed by 0.1 eV, has 5 peaks, of which the lowest in energy and the most prominent are 4.5 at 4.4 eV, 4.3 at 5.9 eV, 5.6 at 6.5 eV and 2.7 at 8.1 eV."]}, "run_times": {"this_property": ["HSE06 single point with band energies (10 atoms, 48 k-points, bands at 6 k-points): 21 s on 16 vCPUs (AMD EPYC).", "r²SCAN+rVV10 single point with independent-particle optics (10 atoms, 80 k-points, 90 bands, k·p interpolation between the k-points): 42 s on 4 vCPUs (AMD EPYC).", "r²SCAN+rVV10 single point with independent-particle optics (10 atoms, 80 k-points, 1 k-point for the optics, 29 empty bands): 30 s on 4 vCPUs (AMD EPYC).", "Together these used 10 vCPU-minutes."]}}